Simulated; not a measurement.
{"formula": "MgSc2Se4", "space_group": "Fd-3m", "property": "self-trapping of a carrier as a small polaron", "of": {"carrier": "hole"}, "method": {"name": "r²SCAN supercell at one k-point, searched from several distortions in PBEsol, with the carrier's self-interaction avoided by taking its energy from an orbital of the distorted, neutral cell and its forces from a run with a twentieth of it, and corrected for the cell's size", "program": "VASP 6.6.1, with our DFT code for the permittivities, and pydefect 0.10.1 for the correction", "known_error": "In 34 cases in oxides and halides, of which only three were free holes, it agreed with measurement on whether a carrier traps itself."}, "notes": ["A starting distortion around a single atom was calculated for Se, and for no other element.", "The remaining notes are on the crystal's structure and ground state.", "The gap in r²SCAN is typically 20 to 30% too narrow, by our tests."], "caution": "The crystal's structure or ground state is in some doubt; see the notes after the results.", "values": {"trapping_energy_eV": 0.0}, "structure": {"origin_choice": 2, "cell": {"a": 11.176}, "sites": [["Mg", "8a", 0.125, 0.125, 0.125], ["Sc", "16d", 0.5, 0.5, 0.5], ["Se", "32e", 0.2575, 0.2575, 0.2575]], "relaxed_in": "r²SCAN", "starting_structure": "a calculated one from the Materials Project"}, "ground_state": {"method": "r²SCAN", "program": "our DFT code", "energy_above_hull_meV_per_atom": 0, "magnetic_order": "none"}, "notes_on_the_results": {"notes": ["The supercell has 56 atoms, and its images lie 11.2 Å apart. In that cell, at one mean-value k-point, away from Γ, VASP relaxed three starting distortions with PBEsol, and then with r²SCAN the lowest that stayed localised and the likeliest that didn't. In r²SCAN, at that k-point, the undistorted cell's highest filled orbital is 92% on Se and 6% on Sc, counting only what lies within spheres about the atoms.", "No self-trapped hole was found. Held on a pair of Se that were 3.95 Å apart, it costs 0.44 eV more than a free hole at the valence-band top, and is on the verge of spreading out. So the trapping energy is given as 0. A large polaron, wider than the cell, isn't ruled out.", "The remaining notes are on the crystal's structure and ground state.", "Learned potentials relaxed some other structures of this formula and put them higher, and DFT didn't calculate them, so one may still be lower."]}, "run_times": {"this_property": ["Our DFT code, r²SCAN single point (14 atoms, 3×3×3 k-mesh): 5 s on 4 vCPUs (AMD EPYC 9R45).", "Our DFT code, r²SCAN DFPT Γ-point phonons, permittivity and Born charges with their ground state (14 atoms, 4×4×4 k-mesh, further k-points of its own for the field's response): 1.8 min on 4 vCPUs (AMD EPYC 9R45).", "pydefect, finite-size charge corrections, 4 runs: 2 to 4 s each on 4 vCPUs (AMD EPYC), summing to 12 s."]}}